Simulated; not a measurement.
{"formula": "MgZn3Se4", "space_group": "P-43m", "property": "a dopant's or impurity's charge states, levels and formation energy", "of": {"defect": "N on Se's site"}, "series": ["Guests on Se's site in MgZn3Se4 (P-43m)", "N on Se's site in different crystals"], "results": {"r²SCAN": {"method": {"name": "r²SCAN supercell at one k-point, searched from several starting structures in PBEsol, corrected for its size, and set against HSE06's band edges, with the energies of the states that are stable or nearly so from a larger supercell of 96 atoms", "program": "VASP 6.6.1 for the supercells and the alignment of the band edges, and our DFT code for the host's permittivities, gap in HSE06 and competing phases, with our own scripts for the search, the relaxations and the size correction", "known_error": "As it's run here, 23 levels of single acceptors were 0.20 eV from measured ones on average, or 48% of their mean depth, and mostly too deep. It gave no value for 1 more, which may be the harder ones. The tests of the method as it's run here weren't blind: the calculation, and our rules for which values count, were refined after results on those cases had been seen, though nothing was fitted to them. With earlier builds and no larger supercell, a blind test missed our pass mark on 15 acceptors, whose depths were 0.20 eV from measured ones on average (75% of the mean depth), and mostly too large. Localised holes have come out as much as 0.8 eV too deep, which for Zn in Ga₂O₃ was 108% of the measured depth. Formation energies were checked only for 8 interstitial 3d metals in Si, and were 0.43 eV (16%) from measured ones on average, and mostly too low.", "formation_energies": "They are VASP's, all raised by 0.09 eV, which is our DFT code's difference from it on single points at a charge of −1, each with its own elements. That is because VASP's PAW files here are lighter."}, "values": {"host_band_gap_in_HSE06_eV": 2.64, "stable_charges": [0, -1], "further_charges_may_be_stable": true, "transition_levels": [{"charges": "0/-1", "rests_on": "the carrier's orbital in the distorted cell without it, which avoids self-interaction", "above_valence_band_eV": 0.26, "below_conduction_band_eV": 2.38, "kind": "hole localised at the defect"}], "formation_energy_with_fermi_level_at_valence_band_top_eV": {"+2": 3.16, "+1": 3.01, "0": 2.88, "-1": 3.14}, "formation_energy_with_fermi_level_in_mid_gap_eV": 1.82, "growth_for_these_energies": {"favours_the_defect": "most", "chemical_potentials_from_elements_at_0_K_eV": {"N": -1.03, "Se": -1.7}, "in_equilibrium_with": ["the phases into which the crystal would decompose, in its place", "N₂ gas at 1000 K and 1 bar", "elemental Zn", "solid ZnSe from the Materials Project"]}, "unpaired_electrons": {"0": 1, "-1": 0}}, "bader_charges": {"method": "Bader's partition of r²SCAN's density in our DFT code, on VASP's structures and spins, in units of e. They are usually much smaller than formal charges.", "by_the_cell's_charge": {"−1": {"guest": -1.67, "atom_that_it_replaces": -1.04, "nearest_neighbours": [{"element": "Mg", "count": 1, "mean_charge": 1.66, "in_the_perfect_crystal": 1.64}, {"element": "Zn", "count": 3, "mean_charge": 0.92, "in_the_perfect_crystal": 0.84}]}}}, "second_code": {"method": "Our DFT code repeated the stable states in r²SCAN as single points on VASP's structures and spins, with its own PAW files and its own energies of the elements. It then searched each for a lower electronic state, with the spin free and the atoms held. The structures, the band edges, any change in a larger supercell and any hydrogen-like estimate are taken from the first calculation, so those aren't checked. For a localised carrier only the closed shell at its structure was repeated, since its energy is taken from that.", "levels_above_valence_band": {"(0/−1)": {"VASP_eV": 0.26, "dft_eV": 0.26, "difference_as_percent_of_the_gap": -0.2}}, "formation_energy_from_the_elements_in_mid_gap": {"VASP_eV": 2.41, "dft_eV": 2.5, "difference_as_percent": 3.7}, "search_by_charge": {"−1": "It found no state more than 0.05 eV lower."}}}, "HSE06": {"method": {"name": "HSE06 supercell at one k-point, with the atoms relaxed from where r²SCAN left them after a search in PBEsol, and corrected for its size, with r²SCAN's changes of energy in a larger supercell of 96 atoms", "program": "Our DFT code, after the semilocal runs in VASP 6.6.1, with our own scripts for the search, the relaxations and the size correction", "known_error": "As it's run here, 22 levels of single acceptors were 0.12 eV from measured ones on average, or 29% of their mean depth. It gave no value for 2 more, which may be the harder ones. The tests of the method as it's run here weren't blind: the calculation, and our rules for which values count, were refined after results on those cases had been seen, though nothing was fitted to them. It usually binds a localised hole less deeply than the study in r²SCAN does."}, "values": {"host_band_gap_eV": 2.64, "stable_charges": [1, 0, -1], "further_charges_may_be_stable": true, "transition_levels": [{"charges": "+1/0", "above_valence_band_eV": 0.15, "below_conduction_band_eV": 2.49}, {"charges": "0/-1", "above_valence_band_eV": 0.17, "below_conduction_band_eV": 2.47}], "capture_of_a_carrier": {"charge_before": 0, "captures": "electron", "zero_phonon_line_eV": 2.47, "relaxation_energy_eV": 1.94, "classical_barrier_to_nonradiative_capture_eV": 0.04, "emission_peak_if_radiative_eV": null, "emission_width_at_300_K_eV": null}}}, "DD-RSH-CAM": {"method": {"name": "DD-RSH-CAM supercell at one k-point, with the atoms relaxed from where r²SCAN left them after a search in PBEsol, and corrected for its size, with r²SCAN's changes of energy in a larger supercell of 96 atoms", "program": "Our DFT code, after the semilocal runs in VASP 6.6.1, with our own scripts for the search, the relaxations and the size correction", "known_error": "As it's run here, 20 levels of single acceptors were 0.53 eV from measured ones on average, or 122% of their mean depth, and mostly too deep. We count that as a miss. It gave no value for 4 more, which may be the harder ones. The tests of the method as it's run here weren't blind: the calculation, and our rules for which values count, were refined after results on those cases had been seen, though nothing was fitted to them. Localised holes have come out over 1 eV too deep, which for Li in MgO is over 150% of the measured depth."}, "values": {"host_band_gap_eV": 3.37, "stable_charges": [2, 1, 0, -1], "further_charges_may_be_stable": true, "transition_levels": [{"charges": "+2/+1", "above_valence_band_eV": 0.14, "below_conduction_band_eV": 3.23}, {"charges": "+1/0", "above_valence_band_eV": 0.32, "below_conduction_band_eV": 3.05}, {"charges": "0/-1", "above_valence_band_eV": 0.64, "below_conduction_band_eV": 2.73}], "capture_of_a_carrier": {"charge_before": 0, "captures": "electron", "zero_phonon_line_eV": 2.73, "relaxation_energy_eV": 2.11, "classical_barrier_to_nonradiative_capture_eV": 0.05, "emission_peak_if_radiative_eV": null, "emission_width_at_300_K_eV": null}}}}, "formation_energy_from_the_elements_in_mid_gap": {"about": "The guest comes from its element at 0 K, and any atom that it replaces returns to its own, so no compound limits their chemical potentials. The Fermi level is in the middle of HSE06's gap, and each method has its own lowest charge there. The elements have r²SCAN's structures and magnetic orders in each method, but for weak moments and moves worth under 0.05 eV, and any change that r²SCAN found in a larger supercell is added in each. Unless it's noted otherwise, the r²SCAN and rev-vdW-DF2 values are VASP's, shifted by our DFT code's difference from it on single points in r²SCAN. The HSE06 value comes from the same code and supercells as its levels, with no dispersion forces. The rev-vdW-DF2 value comes from single points in VASP on r²SCAN's structures and spins, at each charge within 0.5 eV of the lowest in r²SCAN. HSE06's and rev-vdW-DF2's formation energies haven't been checked against measurements.", "r²SCAN": {"program": "VASP, shifted towards our DFT code", "charge": -1, "energy_eV": 2.5}, "HSE06": {"program": "our DFT code", "charge": -1, "energy_eV": 2.71, "by_charge_with_fermi_level_at_valence_band_top_eV": {"+1": 3.71, "0": 3.86, "−1": 4.03}}, "rev-vdW-DF2": {"program": "VASP, shifted towards our DFT code", "charge": -1, "energy_eV": 1.99}, "agreement": {"on_the_sign": "they agree", "spread_eV": 0.72, "spread_as_percent_of_the_mean_size": 30}}, "explaining_quantities": {"about": "These are for the first supercell, and the charges that came out stable, except those whose energy is only an estimate. Each functional relaxes from the last one's structure, and stops once it's predicted to gain under 8 meV more (16 in r²SCAN, after its first step), so distances may be a few hundredths of an Å off its own minimum, or still the last one's. One k-point can split bonds that should be equal, by as much as 6% for a soft centre in a narrow gap, and so a splitting of that size doesn't show a real distortion. A guest's move off its site may be false too. Orbitals are Kohn–Sham ones at the supercell's one k-point, which misses the band edges, and count from that functional's own valence-band top with no correction for the cell's charge, so they aren't transition levels. The nearest atoms needn't all be bonded.", "host_band_edges_on_r²SCAN's_structure_with_the_mean_potentials_aligned": {"r²SCAN": {"valence_band_top_eV": 0.0, "conduction_band_bottom_eV": 2.13}, "HSE06": {"valence_band_top_eV": -0.35, "conduction_band_bottom_eV": 2.29}}, "host_static_permittivity_in_r²SCAN_principal_values": [8.8, 8.8, 8.8], "r²SCAN": {"moments_and_shares": "within VASP's atomic spheres", "nearest_atoms_of_the_replaced_atom_Å": {"Zn": [2.46, 2.46, 2.47], "Mg": [2.54]}, "by_charge": {"0": {"nearest_atoms_Å": {"Zn": [1.91, 1.97, 1.98], "Mg": [2.04]}, "guest_off_its_site_Å": 0.12, "largest_move_of_a_host_atom_Å": 0.85, "percent_of_the_trapped_carrier_on_the_guest": 1}, "-1": {"no_atom_moved_in_this_functional": true, "nearest_atoms_Å": {"Zn": [1.97, 1.97, 1.97], "Mg": [2.03]}, "guest_off_its_site_Å": 0.05, "largest_move_of_a_host_atom_Å": 0.52, "the_cell's_moment_μB": 0, "highest_filled_orbital": {"eV": -0.25, "percent_on_the_guest": 13}, "lowest_empty_orbital": {"eV": 3.43, "percent_on_the_guest": 7}}}}, "HSE06": {"moments_and_shares": "Hirshfeld's and Voronoi's, in our DFT code", "nearest_atoms_of_the_replaced_atom_Å": {"Zn": [2.47, 2.47, 2.47], "Mg": [2.54]}, "by_charge": {"+1": {"nearest_atoms_Å": {"Se": [1.98], "Zn": [2.02, 2.02], "Mg": [2.05]}, "guest_off_its_site_Å": 1.17, "largest_move_of_a_host_atom_Å": 1.19, "the_cell's_moment_μB": 0, "highest_filled_orbital": {"eV": -0.15, "percent_on_the_guest": 14}, "lowest_empty_orbital": {"eV": 3.17}}, "0": {"nearest_atoms_Å": {"Zn": [1.94, 1.96, 3.55], "Mg": [2.05]}, "guest_off_its_site_Å": 0.55, "the_cell's_moment_μB": 1, "moment_on_the_guest_μB": 0.81, "highest_filled_orbital": {"eV": -0.39, "percent_on_the_guest": 2}, "lowest_empty_orbital": {"eV": 2.11, "percent_on_the_guest": 62}}, "-1": {"no_atom_moved_in_this_functional": true, "nearest_atoms_Å": {"Zn": [1.97, 1.97, 1.97], "Mg": [2.02]}, "guest_off_its_site_Å": 0.05, "largest_move_of_a_host_atom_Å": 0.52, "the_cell's_moment_μB": 0, "highest_filled_orbital": {"eV": -0.29, "percent_on_the_guest": 3}, "lowest_empty_orbital": {"eV": 4.03, "percent_on_the_guest": 6}}}}, "DD-RSH-CAM": {"moments_and_shares": "Hirshfeld's and Voronoi's, in our DFT code", "nearest_atoms_of_the_replaced_atom_Å": {"Zn": [2.47, 2.47, 2.47], "Mg": [2.53]}, "by_charge": {"+2": {"nearest_atoms_Å": {"Se": [1.82], "Zn": [2.1, 2.11], "Mg": [2.13]}, "guest_off_its_site_Å": 1.23, "largest_move_of_a_host_atom_Å": 1.35, "the_cell's_moment_μB": 1, "moment_on_the_guest_μB": 0.33, "highest_filled_orbital": {"eV": -0.26, "percent_on_the_guest": 7}, "lowest_empty_orbital": {"eV": 1.47, "percent_on_the_guest": 25}}, "+1": {"nearest_atoms_Å": {"Se": [1.97], "Zn": [2.02, 2.03], "Mg": [2.04]}, "guest_off_its_site_Å": 1.16, "largest_move_of_a_host_atom_Å": 1.19, "the_cell's_moment_μB": 0, "highest_filled_orbital": {"eV": -0.1, "percent_on_the_guest": 12}, "lowest_empty_orbital": {"eV": 3.77, "percent_on_the_guest": 14}}, "0": {"nearest_atoms_Å": {"Zn": [1.95, 1.96, 3.52], "Mg": [2.03]}, "guest_off_its_site_Å": 0.54, "largest_move_of_a_host_atom_Å": 0.52, "the_cell's_moment_μB": 1, "moment_on_the_guest_μB": 0.84, "highest_filled_orbital": {"eV": -0.38, "percent_on_the_guest": 2}, "lowest_empty_orbital": {"eV": 3.03, "percent_on_the_guest": 56}}, "-1": {"no_atom_moved_in_this_functional": true, "nearest_atoms_Å": {"Zn": [1.97, 1.97, 1.97], "Mg": [2.01]}, "guest_off_its_site_Å": 0.05, "largest_move_of_a_host_atom_Å": 0.52, "the_cell's_moment_μB": 0, "highest_filled_orbital": {"eV": -0.26, "percent_on_the_guest": 2}, "lowest_empty_orbital": {"eV": 4.73, "percent_on_the_guest": 6}}}}}, "structure": {"host": {"relaxed_in": "r²SCAN", "relaxed_by": "our DFT code", "cell": {"a": 5.738}, "sites": [["Mg", "1a", 0, 0, 0], ["Zn", "3c", 0, 0.5, 0.5], ["Se", "4e", 0.2562, 0.2562, 0.2562]], "starting_structure": "an ordered model of a disordered alloy, made by putting other elements into a structure from the Materials Project or the Crystallography Open Database and relaxing it with the learned potential PET-OMat"}, "defect_in_r²SCAN": {"supercell_vectors_Å": [[-5.738, -5.738, 5.738], [-5.738, 5.738, 5.738], [-5.738, 0.0, -11.475]], "the_16_nearest_atoms_from_the_guest_by_charge_Å": {"0": [["Zn", 0.95, 1.4, -0.89], ["Zn", 1.19, -1.12, 1.11], ["Zn", -1.15, 1.12, 1.16], ["Mg", -1.11, -1.16, -1.25], ["Se", 0.09, 2.76, 2.69], ["Se", -2.76, 2.73, -0.07], ["Se", -2.78, 0.03, 2.72], ["Se", 2.82, 0.01, 2.69], ["Se", 0.11, -2.85, 2.67], ["Se", 2.85, 2.73, -0.06], ["Se", 0.19, 2.66, -2.92], ["Se", -2.76, -2.85, -0.1], ["Se", 2.81, -2.81, -0.03], ["Se", -2.78, -0.03, -2.92], ["Se", 0.09, -2.81, -2.94], ["Se", 3.1, -0.15, -3.25]], "-1": [["Zn", 1.13, -1.14, 1.14], ["Zn", 1.14, 1.13, -1.13], ["Zn", -1.14, 1.14, 1.14], ["Mg", -1.17, -1.17, -1.17], ["Se", 2.75, 0.01, 2.74], ["Se", 2.75, 2.76, -0.01], ["Se", 0.0, 2.76, 2.75], ["Se", 0.02, -2.82, 2.75], ["Se", 2.75, -2.82, 0.02], ["Se", -2.83, 2.76, 0.04], ["Se", 0.05, 2.76, -2.83], ["Se", 2.75, 0.05, -2.86], ["Se", -2.85, 0.06, 2.77], ["Se", 0.0, -2.83, -2.85], ["Se", -2.85, -2.84, 0.0], ["Se", -2.85, -0.01, -2.85]]}}}, "notes": {"on all the methods": ["Charges from +3 to −3 were calculated, in a supercell of 48 atoms whose images lie 9.9 Å apart. There, at one mean-value k-point, away from Γ, VASP relaxed 75 defect structures with PBEsol, and then, with r²SCAN, the best at each charge that the defect held. A relaxation stops, often at its first step in the second functional, once it is predicted to gain under 4 meV more in the first or 8 meV in the second (16 after its first step), and that gain is counted. One that runs out of steps may have up to 50 meV left. The size correction (after Kumagai and Oba) uses a static permittivity of 8.8. Of the structures in PBEsol, 32 began from random distortions, at charges of +2, +1, 0 and −1, and 15 of these came to no usable end. Where PBEsol left other forms near the best there, the lowest few were relaxed in r²SCAN too. Last, six in PBEsol began from the best structure of a nearby charge. That stage, with its finds carried to nearby charges, lowered the first supercell's own state by 0.32 eV at 0. Its best at −2 and −3 was so far from stable in PBEsol that it was taken no further.", "Only the nearest neighbours are listed, so longer bonds may be left out.", "Every value leaves out spin–orbit coupling, which in r²SCAN narrows the host's gap by 0.12 eV (6%).", "The host was relaxed with its symmetry kept. On a coarser k-mesh that both codes took, VASP's gap with the supercell's PAW files differs from our DFT code's in HSE06 by −0.017 eV (−0.7%), and in DD-RSH-CAM by −0.040 eV (−1.2%).", "DD-RSH-CAM's share of exact exchange comes from the electronic permittivity in r²SCAN, and wasn't made self-consistent. Fitted to the screening in the random-phase approximation on r²SCAN's bands, its inverse range is 1.21 Å⁻¹.", "The search can still miss a lower structure. In 91 settled defects of a random sample, twelve further random starting structures at each charge that they held lowered the least energy at some Fermi level by over 0.1 eV in 11, in r²SCAN's first supercell. The median of those falls was 0.4 eV (17% of the gap), and the largest 1.9 eV. Counting unstable charges too, 27 of 424 states fell by over 0.1 eV. This record's values include no such further random structures.", "At a charge of 0, the stage with random starts replaced the search's earlier state, for a gain of under 0.5 eV. That earlier state didn't go on to any larger supercell or hybrid, where it could be the lower. ", "To scale any error here, 0.1 eV is 3.8% of this crystal's gap in HSE06. The tests and other runs of ours that the methods' notes cite mostly used earlier builds of the programs."], "on r²SCAN": ["Aligned by the mean electrostatic potential, HSE06's valence-band top lies 0.35 eV below r²SCAN's, and its conduction-band bottom 0.17 eV above r²SCAN's, whose gap is 2.13 eV with the supercell's settings. Unless it is said below, a deep level stays put while those edges move, so its depth changes by that edge's shift.", "With r²SCAN, VASP also relaxed the states that are stable or nearly so in a larger supercell, of 96 atoms whose images lie 14.1 Å apart, and corrected them likewise. That changed their energies by −0.03 eV at +2, +0.01 eV at +1, −0.03 eV at 0, −0.02 eV at 0 with the hole trapped and −0.03 eV at −1. The results include those changes, while the structures and the relaxation that follows a capture are the first cell's. Any other charge takes the change of the nearest one that was repeated without a trapped carrier. Counting from the valence-band top, the first cell alone gave (0/−1) at 0.27 eV.", "At the level (0/−1) the hole is localised on a single Se (one with 1 Mg and 3 Zn neighbours). Its energy is taken from the orbital that it empties, in the distorted cell with that orbital filled, since r²SCAN would spread it out, and moves with the valence-band top from r²SCAN to HSE06. It isn't known whether the defect can turn positive, since no starting structure put a second hole into the first one's distortion.", "At a charge of −1, it has 3 Zn at 1.97 Å and 1 Mg at 2.03 Å, where Se had 3 Zn at 2.46 Å and 1 Mg at 2.55 Å. At a charge of 0 the defect has the localised hole. 63% of its orbital is on one Se, with 6% on another Se nearby. The first Se's 3 bonds to Zn, of 2.47 to 2.59 Å, change by between −0.01 and +0.96 Å, and its bond to Mg, of 2.54 Å, lengthens by 0.05 Å. The Se moves 0.53 Å relative to those neighbours.", "At a charge of +1 it or the atoms near it can rearrange, but the best such structure that was found misses being stable by 0.13 eV where it comes nearest: it has 1 Se at 2.00 Å, 2 Zn at 2.02 Å and 1 Mg at 2.06 Å, where Se had 3 Zn at 2.46 Å and 1 Mg at 2.55 Å (of which 1 Zn is now 4.29 Å away), and lies 1.2 Å off the site, and one Se atom has moved 1.2 Å towards the defect's site.", "These energies put the crystal 14 meV per atom above its competing phases of other formulas, which is within the functional's error, so it is taken as level with them, which narrows the chemical potentials' range or fixes them.", "Of that relaxation, 0.13 eV is the correction for the cell's size, mostly for the ions' polarisation beyond it. The motion and its forces are only those within the cell. By the forces that set off that motion, the phonons' mean energy is 16 meV, and so the Huang–Rhys factor is 47. That makes the band 0.26 eV wide at half its height in the cold, and 0.48 eV at 300 K. The two states' parabolas cross 0.85 eV up, which is the classical barrier to capture without light. Any error in HSE06's gap passes into these energies. Stiff modes rule the phonons' mean energy, so the Huang–Rhys factor is a lower bound. In our tests of an earlier version of this method in GaN, emission peaks were 0.15 to 0.9 eV too low, or 4 to 26% of its gap.", "These numbers aren't settled, and are only for information. With the Fermi level at the valence-band top, the formation energy came out at 3.77 eV at a charge of +3.", "N₂ is taken as no richer than at 1000 K and 1 bar, and all else is at 0 K.", "HSE06 often makes so wide a gap too narrow, by a few tenths of an eV or, in the widest, by over 2 eV, so levels may lie further from one edge or both than is given, and one just inside the true gap may be missed. The edges' error also passes into the formation energies of charged states, and of those with a shallow or localised carrier.", "The chemical potentials rest on energies at 0 K in r²SCAN, by our DFT code, of the elements, the host and any competing phases, each relaxed within its symmetry and searched for lower magnetic states in small cells. Those phases were picked from lists of known and predicted crystals by earlier calculations and learned potentials' estimates, so one may have been missed. Unmeasured cells that seem to be only the host with a little of the guest weren't counted."], "on HSE06": ["Our DFT code then relaxed the perfect cell and six of the defect's structures in HSE06, on the same lattice. The perfect cell's atoms moved by up to 0.01 Å, which gained 0.00 eV, and the defect's structures were given the same moves beforehand. The valence-band top and the gap of 2.64 eV are HSE06's by our DFT code for the crystal's own cell, whose atoms were relaxed likewise, but on a k-mesh and with its symmetry kept. That hardly changed the gap.", "At each structure's end our DFT code searched for a lower electronic state, with the net spin free. The atoms were held in that search, so it can miss a state that is lower only once they have moved. For the states that count it found none more than 0.03 eV lower.", "With r²SCAN, VASP also relaxed the states that are stable or nearly so in a larger supercell, of 96 atoms whose images lie 14.1 Å apart, and corrected them likewise. That changed their energies by −0.03 eV at +2, +0.01 eV at +1, −0.02 eV at 0 and −0.03 eV at −1. HSE06 wasn't run in that cell, and its energies at those charges are given the same changes. Any other charge takes the change of the nearest one that was repeated without a trapped carrier. Where its own hole is spread and not trapped, that state takes the change of the one without it.", "As the Fermi level rises through the gap, the defect's charge goes from +1 to 0, then −1. (+1/0) lies 0.15 eV above the valence-band top and 2.49 eV below the conduction-band bottom. (0/−1) lies 0.17 eV above the valence-band top and 2.47 eV below the conduction-band bottom.", "Counting from the valence-band top, the study from r²SCAN's energies, in the same gap, has (0/−1) at 0.26 eV. That study's energy at a charge of 0 isn't plain r²SCAN's, whose self-interaction tends to spread a carrier. The trapped hole's energy is taken from its orbital, as calculated in the same structure without that carrier.", "At a charge of −1, it has 3 Zn at 1.97 Å and 1 Mg at 2.02 Å, where Se had 3 Zn at 2.47 Å and 1 Mg at 2.54 Å. At a charge of 0, with one unpaired electron and 80% of the atoms' spin on one N, it has 2 Zn at 1.95 Å and 1 Mg at 2.05 Å, where Se had 3 Zn at 2.47 Å and 1 Mg at 2.54 Å (of which 1 Zn is now 3.55 Å away), and lies 0.5 Å off the site. At a charge of +1, it has 1 Se at 1.98 Å, 2 Zn at 2.02 Å and 1 Mg at 2.05 Å, where Se had 3 Zn at 2.47 Å and 1 Mg at 2.54 Å (of which 1 Zn is now 4.28 Å away), and lies 1.2 Å off the site, and one Se atom has moved 1.2 Å towards the defect's site.", "The defect's own relaxation in HSE06 gained 0.25 eV at +3, 0.04 eV at +2, 0.01 eV at +1, 0.01 eV at 0 and 0.00 eV at −1.", "At a charge of 0 the defect can capture an electron from the conduction-band bottom, which frees 2.47 eV. The atoms then move, by 9.7 amu^½ Å in mass-weighted distance, and give 1.94 eV to phonons, so the emission peaks at 0.53 eV. Of that relaxation, 0.15 eV is the correction for the cell's size, mostly for the ions' polarisation beyond it. The motion and its forces are only those within the cell. By the forces that set off that motion, the phonons' mean energy is 15 meV, and so the Huang–Rhys factor is 130. That makes the band 0.40 eV wide at half its height in the cold, and 0.76 eV at 300 K. The two states' parabolas cross 0.04 eV up, which is the classical barrier to capture without light. Any error in HSE06's gap passes into these energies. Stiff modes rule the phonons' mean energy, so the Huang–Rhys factor is a lower bound. By these energies so much of what the capture frees goes to phonons that it would hardly give light, so its peak and width are only for information. This hybrid's light, as it's calculated here, wasn't checked against measurement.", "No starting structure put a second hole into the first one's distortion, so a state with two may lie lower than any here, which would deepen its level or add one.", "The charge 0 is stable by only 0.01 eV, which is within this method's error, so it may not be stable at all. HSE06 often makes so wide a gap too narrow, by a few tenths of an eV or, in the widest, by over 2 eV, so levels may lie further from one edge or both than is given, and one just inside the true gap may be missed."], "on DD-RSH-CAM": ["Our DFT code then relaxed the perfect cell and seven of the defect's structures in DD-RSH-CAM, on the same lattice. The perfect cell's atoms moved by up to 0.02 Å, which gained 0.03 eV, and the defect's structures were given the same moves beforehand. The valence-band top and the gap of 3.37 eV are DD-RSH-CAM's by our DFT code for the crystal's own cell, whose atoms were relaxed likewise, but on a k-mesh and with its symmetry kept. That widened the gap by 0.01 eV. DD-RSH-CAM's share of exact exchange falls from 100% at short range to 17% at long range, which is the inverse of the crystal's electronic permittivity, and is half way between at 0.4 Å.", "At each structure's end our DFT code searched for a lower electronic state, with the net spin free. The atoms were held in that search, so it can miss a state that is lower only once they have moved. For the states that count it found none more than 0.03 eV lower.", "With r²SCAN, VASP also relaxed the states that are stable or nearly so in a larger supercell, of 96 atoms whose images lie 14.1 Å apart, and corrected them likewise. That changed their energies by −0.03 eV at +2, +0.01 eV at +1, −0.02 eV at 0 and −0.03 eV at −1. DD-RSH-CAM wasn't run in that cell, and its energies at those charges are given the same changes. Any other charge takes the change of the nearest one that was repeated without a trapped carrier. Where its own hole is spread and not trapped, that state takes the change of the one without it.", "As the Fermi level rises through the gap, the defect's charge goes from +2 to +1, then 0, then −1. (+2/+1) lies 0.14 eV above the valence-band top and 3.23 eV below the conduction-band bottom. (+1/0) lies 0.32 eV above the valence-band top and 3.05 eV below the conduction-band bottom. (0/−1) lies 0.64 eV above the valence-band top and 2.73 eV below the conduction-band bottom.", "Counting from the valence-band top, the study from r²SCAN's energies, in HSE06's gap of 2.6 eV, has (0/−1) at 0.26 eV. That study's energy at a charge of 0 isn't plain r²SCAN's, whose self-interaction tends to spread a carrier. The trapped hole's energy is taken from its orbital, as calculated in the same structure without that carrier.", "At a charge of −1, it has 3 Zn at 1.97 Å and 1 Mg at 2.01 Å, where Se had 3 Zn at 2.47 Å and 1 Mg at 2.53 Å. At a charge of 0, with one unpaired electron and 84% of the atoms' spin on one N, it has 2 Zn at 1.96 Å and 1 Mg at 2.03 Å, where Se had 3 Zn at 2.47 Å and 1 Mg at 2.53 Å (of which 1 Zn is now 3.52 Å away), and lies 0.5 Å off the site. At a charge of +1, it has 1 Se at 1.97 Å, 2 Zn at 2.03 Å and 1 Mg at 2.04 Å, where Se had 3 Zn at 2.47 Å and 1 Mg at 2.53 Å (of which 1 Zn is now 4.26 Å away), and lies 1.2 Å off the site, and one Se atom has moved 1.2 Å towards the defect's site. At a charge of +2, with one unpaired electron and 77% of the atoms' spin on one Se and one N, it has 1 Se at 1.82 Å, 2 Zn at 2.11 Å and 1 Mg at 2.13 Å, where Se had 3 Zn at 2.47 Å and 1 Mg at 2.53 Å (of which 1 Zn is now 4.40 Å away), and lies 1.2 Å off the site, and one Se atom has moved 1.3 Å towards the defect's site.", "The defect's own relaxation in DD-RSH-CAM gained 0.35 eV at +3, 0.06 eV at +2, 0.02 eV at +1, 0.02 eV at 0 and 0.00 eV at −1.", "At a charge of 0 the defect can capture an electron from the conduction-band bottom, which frees 2.73 eV. The atoms then move, by 9.6 amu^½ Å in mass-weighted distance, and give 2.11 eV to phonons, so the emission peaks at 0.62 eV. Of that relaxation, 0.15 eV is the correction for the cell's size, mostly for the ions' polarisation beyond it. The motion and its forces are only those within the cell. By the forces that set off that motion, the phonons' mean energy is 15 meV, and so the Huang–Rhys factor is 136. That makes the band 0.42 eV wide at half its height in the cold, and 0.79 eV at 300 K. The two states' parabolas cross 0.05 eV up, which is the classical barrier to capture without light. Any error in DD-RSH-CAM's gap passes into these energies. Stiff modes rule the phonons' mean energy, so the Huang–Rhys factor is a lower bound. By these energies so much of what the capture frees goes to phonons that it would hardly give light, so its peak and width are only for information. This hybrid's light, as it's calculated here, wasn't checked against measurement.", "That near the valence-band top, and at so high a charge, (+2/+1) may not lie in the gap at all, given the error of the correction for the cell's size.", "No starting structure put a second hole into the first one's distortion, so a state with two may lie lower than any here, which would deepen its level or add one.", "The charge +1 is stable by only 0.09 eV, which is within this method's error, so it may not be stable at all.", "The search can miss holes that are trapped on separate anions, and the hybrid was given a further start for them only where its notes say so, on one choice of atoms. So a state with several holes may lie lower than any here, by some tenths of an eV or more, which would move or add levels on the valence band's side."]}, "run_times": ["HSE06 single point, with a search for lower states, in our DFT code, 2 runs (48 atoms): 134 to 387 s each on 8 vCPUs (AMD EPYC, Intel Xeon).", "HSE06 relaxation, with a search for lower states, in our DFT code, 9 runs (48 atoms): 194 to 2,030 s each on 8 vCPUs (AMD EPYC, Intel Xeon).", "HSE06 band edges of the host in our DFT code, 2 runs (8 atoms): 24 to 25 s each on 16 vCPUs (AMD EPYC).", "HSE06 relaxation of the host's own cell in our DFT code (8 atoms): 14 s on 8 vCPUs (AMD EPYC).", "DD-RSH-CAM single point, with a search for lower states, in our DFT code, 2 runs (48 atoms): 581 to 704 s each on 8 vCPUs (Intel Xeon).", "DD-RSH-CAM relaxation, with a search for lower states, in our DFT code, 10 runs (48 atoms): 755 to 7,597 s each on 8 vCPUs (AMD EPYC, Intel Xeon).", "DD-RSH-CAM band edges of the host in our DFT code, 2 runs (8 atoms): 29 to 46 s each on 16 vCPUs (AMD EPYC).", "DD-RSH-CAM relaxation of the host's own cell in our DFT code (8 atoms): 32 s on 8 vCPUs (Intel Xeon).", "HSE06 single point of a reference in our DFT code, 2 runs (2 to 3 atoms): 8 to 26 s each on 8 vCPUs (AMD EPYC).", "r²SCAN single point, with a search for lower states, in our DFT code, 3 runs (48 atoms): 60 to 63 s each on 8 vCPUs (Intel Xeon).", "r²SCAN single point of a reference in our DFT code, 2 runs (2 to 3 atoms): 3 to 4 s each on 8 vCPUs (AMD EPYC)."]}